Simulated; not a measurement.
{"formula": "Ba3Pt2", "space_group": "R-3m", "property": "optical response and colour of a metal", "method": {"name": "r²SCAN+rVV10", "program": "dft", "known_error": "In our tests on 21 metals, its reflectance near 633 nm missed the measured one by 4 percentage points in the median, but by 19 to 28 in copper, TiN and AuAl₂, and in an earlier test by 38 in VN."}, "notes": ["The spectrum is that of independent particles, without local fields or spin–orbit coupling. The free electrons' damping isn't calculated, but taken as 0.1 eV. The transitions between bands are smeared by 0.1 eV, and their lifetimes, which would smooth peaks and dips, are left out.", "A reflectance is a flat surface's at normal incidence, and the colour is that of its mirror reflection in daylight. They and ε are means over polarisations. The film is free-standing and has that mean ε, and the sunlight is AM1.5G. The sphere is far smaller than the wavelength, and a value for a range is a mean over photon energy. The dip is the lowest clear local minimum from 390 to 750 nm, and its place is only rough.", "Local fields would change ε most for light polarised perpendicular to its layers.", "The lowest plasmon is taken as the first energy at which ε₁ rises through zero with an ε₂ under 2, or under 5 if that zero is sharp. The strongest peak of energy loss can lie far higher."], "caution": "The crystal's structure or ground state is in some doubt; see the notes after the results.", "values": {"unscreened_plasma_energy_of_free_electrons_eV": 2.55, "polarisation_of_plasmon_and_onset": "none, as they are those of the mean ε", "lowest_plasmon_eV": 5.96, "interband_onset_eV": null, "reflectance_percent": {"450 nm": 34, "550 nm": 25, "633 nm": 23, "650 nm": 23}, "permittivity_at_633_nm": {"ε1": 3.5, "ε2": 4.8}, "dip_in_reflectance": {"wavelength_nm": 600, "reflectance_percent": 22}, "interband_ε2": {"0.5 eV": 30, "0.75 eV": 21, "1 eV": 12, "1.25 eV": 9.1, "1.5 eV": 6.5, "2 eV": 4.7, "3 eV": 6.4, "5 eV": 4.5}, "colour_CIELAB": {"L*": 57, "a*": -1, "b*": -12, "C*": 12}, "sunlight_absorbed_by_an_opaque_piece_percent": 63, "daylight_through_a_10_nm_film_percent": 57, "width_of_hyperbolic_range_eV": 0.0, "absorption_of_a_small_sphere_in_water_um2_per_um3": {"400 to 700 nm": 17, "700 to 1350 nm": 15}, "mean_interband_ε2_from_800_to_2500_nm": 15}, "structure": {"cell": {"a": 4.519, "c": 33.734}, "sites": [["Ba", "3a", 0, 0, 0], ["Ba", "6c", 0, 0, 0.2301], ["Pt", "6c", 0, 0, 0.3892]], "relaxed_in": "r²SCAN+rVV10", "starting_structure": "a calculated one from the Alexandria database"}, "ground_state": {"method": "r²SCAN+rVV10", "program": "dft", "energy_above_hull_meV_per_atom": 47, "magnetic_order": "none"}, "notes_on_the_results": {"notes": ["The free electrons' plasma energy is 2.55 eV (2.6 across c and 2.5 along c). The mean ε₁ first rises through zero at 1.55 eV, but with an ε₂ of 6.1 that is too damped to count as a plasmon. The lowest zero that is sharp, or has little loss, is the plasmon at 5.96 eV. By axis, the lowest plasmons are: 5.95 eV (a zero at 1.22 eV is too damped) across c and 1.70 eV along c.", "Up to 8 eV, the mean ε₂ of the transitions between bands has local peaks of 30 at 0.5 eV, 8.4 at 2.7 eV and 11 at 4.2 eV. It is already over 1 at 0.3 eV, the lowest energy that is looked at, so no onset is given. A clear window, in which it stays under 1 just above the plasmon, is looked for only where the plasmon lies under 5 eV.", "At 633 nm, depending on the polarisation, it reflects 25% across c and 18% along c, a contrast of 7 points.", "Between 0.5 and 5 eV, a small sphere of it in water absorbs with its most prominent peak at 1.59 eV, where its cross-section for each volume is 24 μm² per μm³ and ε is −2.2 + 3.8i for the polarisation that absorbs most. By 5 eV that cross-section has risen further, to 119. The sphere's plasmon needs ε₁ near −3.5 and a small ε₂.", "From 1.23 eV to 1.70 eV, ε₁ is negative for one polarisation and positive for another, and that is the widest of several such stretches. But to count as hyperbolic it has to be larger in size than ε₂ in both, and no such range is 0.05 eV wide. Within that stretch it comes nearest at 1.64 eV, where ε is 2.1 + 6.5i across c and −1.2 + 3.2i along c.", "The remaining notes are on the crystal's structure and ground state.", "The crystal lies 47 meV per atom above another structure of this formula, one built by analogy with a form of Sr₃Pt₂, in space group R-3."]}, "run_times": {"this_property": ["r²SCAN+rVV10 single point with independent-particle optics (5 atoms, 392 k-points, 112 bands, k·p interpolation between the k-points): 97 s on 4 vCPUs (Intel Xeon)."]}}